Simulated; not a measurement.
{"formula": "Co2NiPt6", "space_group": "Fmmm", "property": "magnetic ground state among collinear orders", "method": {"name": "r²SCAN", "program": "dft", "known_error": "On metals of V to Ni other than oxides and halides in our tests, it told rightly whether a magnet has a net moment or is an antiferromagnet in 82 of 96, made strong magnets' net moments 14% too large on average, and gave moments to 13 of 22 that have no magnetic order. Its competing phases and elements may have used any of our builds. Put on one zero, their energies agreed within 0.13 meV per atom in nine of ten, but about one magnetic run in fifty ended in another state."}, "notes": ["The moments are spins alone, and a site's is that within a sphere whose radius is about 0.4 of its atom's shortest bond.", "A label such as Pt1 counts that element's sites, in the structure's order.", "The values with spin–orbit coupling rest on a further run, with no atom moved and the spins started along c. All the others leave it out.", "Moments that are too large can reverse the polarisation's sign, as they do in iron.", "In our tests r²SCAN made most magnetic metals' net moments too large, a few by over half. A weak moment can be several times too large, and even a large one may not be real."], "caution": "Some of these results are doubtful; see the notes after them.", "values": {"magnetic_order": "ferromagnetic", "kind_of_order_is_decided_in_this_method": true, "net_moment_μB_per_formula_unit": 7.32, "magnetisation_T": 0.68, "site_moments_μB": {"Co": 2.28, "Ni": 1.04, "Pt1": 0.35, "Pt2": 0.35}, "spin_polarisation_at_fermi_level_percent": -50, "with_spin_orbit": {"sizes_of_spin_moments_μB": {"Co": 2.27, "Ni": 1.04, "Pt": 0.34}, "net_spin_moment_μB_per_formula_unit": 7.26}, "without_it_on_the_same_k_points": {"sizes_of_spin_moments_μB": {"Co": 2.3, "Ni": 1.08, "Pt": 0.35}, "net_spin_moment_μB_per_formula_unit": 7.45}, "list_of_orders": [{"order": "parallel spins", "energy_meV_per_magnetic_atom": 0}, {"order": "spins opposed in none of the Co–Co pairs at 2.66 Å, none of the Co–Ni pairs at 2.75 Å and half of the Co–Co pairs at 5.94 Å", "energy_meV_per_magnetic_atom": 17.8}, {"order": "spins opposed in none of the Co–Co pairs at 2.66 Å, none of the Co–Ni pairs at 2.75 Å and all of the Co–Co pairs at 5.94 Å", "energy_meV_per_magnetic_atom": 28}, {"order": "spins opposed in all of the Co–Co pairs at 2.66 Å, none of the Co–Ni pairs at 2.75 Å and all of the Co–Co pairs at 5.94 Å", "energy_meV_per_magnetic_atom": 111}]}, "structure": {"cell": {"a": 3.845, "b": 11.311, "c": 11.554}, "sites": [["Co", "8i", 0, 0, 0.3293], ["Ni", "4a", 0, 0, 0], ["Pt", "8h", 0, 0.3435, 0], ["Pt", "16m", 0, 0.1572, 0.1664]], "relaxed_in": "r²SCAN", "starting_structure": "a calculated one from the Alexandria database"}, "ground_state": {"method": "r²SCAN", "program": "dft", "energy_above_hull_meV_per_atom": 0}, "notes_on_the_results": {"notes": ["By their coarse meshes of k-points, the list's energies can be several meV off.", "The polarisation is averaged over about 0.1 eV, and is negative since it favours the minority spin.", "This is the lowest state found from 15 collinear starts. The list's distances and energies, per Co or Ni atom, are from rougher runs with fewer k-points, on the structure relaxed from parallel spins. With the two compared states relaxed and with the full k-points, the best other state of short period (spins opposed in none of the Co–Co pairs at 2.66 Å, none of Co–Ni at 2.75 Å and all of Co–Co at 5.94 Å) lies 30 meV per Co or Ni atom higher. An order that turns over less often, as with two layers up and two down, or unevenly, as with one spin in four, lies closer to parallel spins, at +15.4 meV per Co or Ni atom with the full k-points, but isn't counted as the best other state. The list leaves out further states, from +66 up."]}}